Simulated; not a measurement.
{"formula": "ZnGa2Se4", "space_group": "I-4", "property": "elastic stiffness", "method": {"name": "r²SCAN, from the stresses under strains of about 1% with the atoms relaxed, at 0 K", "program": "dft", "known_error": "In our tests of r²SCAN on semiconductors and insulators without moments, the bulk modulus was typically 6% from the measured one (167 crystals), and the shear modulus 4%, mostly too high (57)."}, "notes": ["The constants are the independent ones, in Voigt's notation, with x along a and y in the plane of a and b.", "The first three moduli are a polycrystal's, as Hill's means of Reuss's and Voigt's bounds, and they give the sound speeds and the Debye temperature. The hydrostatic bulk modulus is a single crystal's, in the limit of zero pressure. The minimum conductivity is Cahill's estimate of what vibrations alone would carry in the same solid fully disordered, at high temperature, and isn't the crystal's.", "An elastically stable crystal can still have unstable vibrations.", "The remaining notes are on the crystal's structure and ground state.", "The gap in r²SCAN is typically 20 to 30% too narrow, by our tests."], "structure": {"cell": {"a": 5.569, "c": 10.929}, "sites": [["Zn", "2a", 0, 0, 0], ["Ga", "2b", 0, 0, 0.5], ["Ga", "2c", 0, 0.5, 0.25], ["Se", "8g", 0.2362, 0.257, 0.6322]], "relaxed_in": "r²SCAN", "starting_structure": "a calculated one from the Materials Project"}, "values": {"bulk_modulus_GPa": 44.4, "shear_modulus_GPa": 27.6, "young_modulus_GPa": 68.6, "poisson_ratio": 0.24, "elastically_stable": true, "elastic_constants_GPa": {"C11": 66.0, "C12": 30.5, "C13": 34.3, "C33": 70.3, "C44": 38.4, "C66": 37.4, "C16": 0.6}, "density_g_per_cm3": 5.1, "hydrostatic_bulk_modulus_GPa": 44.3, "bulk_modulus_bounds_GPa": [44.3, 44.5], "shear_modulus_bounds_GPa": [25.5, 29.7], "universal_anisotropy_index": 0.82, "bulk_over_shear_modulus": 1.61, "young_moduli_along_x_y_z_GPa": [45.4, 45.4, 45.9], "linear_compressibilities_along_x_y_z_per_TPa": [8.12, 8.12, 6.3], "longitudinal_sound_speed_km_per_s": 3.99, "transverse_sound_speed_km_per_s": 2.33, "mean_sound_speed_km_per_s": 2.58, "debye_temperature_K": 266, "minimum_lattice_thermal_conductivity_W_per_m_K": 0.57}, "measured": ["Measured on ZnGa2Se4 (defect stannite, I-42m): bulk modulus 47 GPa (powder, 300 K, high-pressure X-ray diffraction).", "Measured: density 5.21 g/cm³ (defect chalcopyrite, structure assignment uncertain).", "Measured: density 5.21 g/cm³ (defect chalcopyrite, structure uncertain)."], "ground_state": {"method": "r²SCAN", "program": "dft", "energy_above_hull_meV_per_atom": 0, "magnetic_order": "none"}, "run_times": {"this_property": ["r²SCAN relaxation in a fixed cell for the elastic constants, 4 runs (7 atoms, 128 k-points): from 13 s (4 steps) to 25 s (5 steps) on 16 vCPUs (AMD EPYC), summing to 74 s.", "r²SCAN relaxation in a fixed cell for the elastic constants (7 atoms, 128 k-points, 2 steps): 12 s on 4 vCPUs (AMD EPYC).", "Together these used 21 vCPU-minutes."]}}